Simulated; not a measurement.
{"material": "Nb(110) on BaF₂(110) (fluorite structure)", "family": "metal films on oxides and halides", "design": {"metal": "Nb(110)", "substrate": "BaF2(110)"}, "interface": "Nb(110) on BaF₂(110) (fluorite structure)", "metal_structure": "bcc", "model": "A clean film on a clean face, at 0 K. It is strained to a common cell with at least six of its atoms to a layer, and never to a smaller one or a multiple of that, even where the two lattices match, so it usually meets the face at many different sites. The work of adhesion is the work to part them, or twice the metal's surface energy if that is less. The contact angle follows from it by the Young–Dupré equation.", "method": "r²SCAN+rVV10 with PAW at 450 eV, in the DFT code. The learned potential PET-MAD searched for the face's reconstruction and the film's placing, and DFT relaxed the lowest that it found, with the ceramic's lower half held and the film's outer layers rigid. There is no dipole correction. Each material's crystal and surface energy, and an insulator's band edges, were calculated once beforehand, and aren't among this design's timed runs.", "check_against_measurements": {"summary": "The work of adhesion was compared with published wetting, mostly read at second hand (Harding 1970, Ogino 1973, Li 1992, Gladkikh 2015, and others). Nearly all is of liquid drops, whose works were divided by 0.78, the median ratio of the liquids' measured tensions to the calculated surface energies. On 46 pairs, changes were 0.73 J/m² off, against 0.84 for predicting none, but changes of substrate alone were no better than predicting none, and Fe, Co and Ni on silica came out about 1 J/m² too low. So the least change is supported only for a change of metal. A single contact angle, fitted to all pairs, does better, at 0.60. Pairs that reacted in the laboratory were left out, though some are allowed here, such as Ti on MgO. The angle was not scored, and the height and the barrier are unchecked. Three pairs that were found later, on Y₂O₃ and BaTiO₃, were missed by 0.4 to 0.6 J/m², and leave those figures nearly as they are. Only 16 of the listed crystals were compared, so the rest are unchecked, as are films of Sb, Bi and compounds.", "properties": {"work of adhesion": {"bar": "missed, with an error in a change of 0.73 J/m² where at most 0.45 was allowed, and 73% of signs right where 80% were needed", "least_change_taken_as_resolved": "0.8 J/m²"}}, "failed": {"a work of adhesion's change between two substrates": "an error in a change of 0.68 J/m², against a bar of 0.45 and 0.60 for predicting no change"}}, "work_of_adhesion_J_per_m2": 0.53, "work_to_part_J_per_m2": 0.53, "work_to_part_before_sides_relax_J_per_m2": 1.29, "work_to_part_by_PET_MAD_J_per_m2": 0.39, "given_back_as_sides_relax_J_per_m2": {"film": 0.29, "ceramic": 0.47}, "contact_angle_degrees": 142, "metal_surface_energy_J_per_m2": 2.48, "ceramic_surface_energy_mean_of_both_faces_J_per_m2": 0.6, "first_layer_above_highest_ceramic_atom_angstrom": 2.22, "first_layer_to_nearest_ceramic_atom": {"Nb–F": {"least_angstrom": 2.16, "mean_angstrom": 3.01, "film_atoms": 17, "film_atoms_near_the_least": 8, "near_means_within_angstrom": 0.35}, "Nb–Ba": {"least_angstrom": 3.11, "mean_angstrom": 3.67, "film_atoms": 17, "film_atoms_near_the_least": 4, "near_means_within_angstrom": 0.35}}, "in_the_top_angstrom_of_a_cell_of_the_bare_face": "2 F and 1 Ba", "area_angstrom2": 134.2, "film_principal_strains": [0.0418, -0.0132], "angle_as_laid_between_film_shortest_in_plane_bond_and_face_shortest_repeat_degrees": 50.5, "k_mesh": [3, 2, 1], "electron_barrier_with_HSE06_edges_eV": 2.34, "ceramic_HSE06_gap_on_its_mesh_eV": 8.87, "barrier_range_over_the_middle_atoms_eV": 1.09, "barrier_definition": "The bulk's HSE06 conduction edge, lined up on the electrostatic potential at the slab's middle atoms, less the slab's r²SCAN+rVV10 Fermi level. The range is the span of those atoms' line-ups. That span is between single sites of a thin, relaxed slab, and isn't the mean's error. In 173 test designs the innermost atoms alone moved the mean by at most about 0.25 eV.", "bulk_HSE06_and_r2SCAN_edges_seconds_on_16_CPUs": 5, "structure_relaxed_by_PET_MAD": {"cell_angstrom": [[-8.714, 6.162, 0.0], [-4.357, -12.323, 0.0], [0.0, 0.0, 27.402]], "elements": ["F", "F", "F", "F", "F", "Ba", "Ba", "Ba", "Ba", "Ba", "F", "F", "F", "F", "F", "F", "F", "F", "F", "F", "Ba", "Ba", "Ba", "Ba", "Ba", "F", "F", "F", "F", "F", "F", "F", "F", "F", "F", "Ba", "Ba", "Ba", "Ba", "Ba", "F", "F", "F", "F", "F", "F", "F", "F", "F", "F", "Ba", "Ba", "Ba", "Ba", "Ba", "F", "F", "F", "F", "F", "Nb", "Nb", "Nb", "Nb", "Nb", "Nb", "Nb", "Nb", "Nb", "Nb", "Nb", "Nb", "Nb", "Nb", "Nb", "Nb", "Nb", "Nb", "Nb", "Nb", "Nb", "Nb", "Nb", "Nb", "Nb", "Nb", "Nb", "Nb", "Nb", "Nb", "Nb", "Nb", "Nb", "Nb", "Nb", "Nb", "Nb", "Nb", "Nb", "Nb", "Nb", "Nb", "Nb", "Nb", "Nb", "Nb", "Nb", "Nb", "Nb", "Nb", "Nb", "Nb", "Nb", "Nb", "Nb", "Nb", "Nb", "Nb", "Nb", "Nb", "Nb", "Nb", "Nb", "Nb", "Nb", "Nb", "Nb", "Nb"], "positions_angstrom": [[-6.535, -4.736, 5.513], [-6.535, 1.425, 5.513], [-2.178, -4.736, 5.513], [-2.178, 1.425, 5.513], [-10.891, -4.736, 5.513], [-8.714, -6.161, 5.547], [-8.714, 0.0, 5.547], [-4.357, -6.161, 5.547], [-4.357, 0.0, 5.547], [-0.001, 0.0, 5.547], [-6.533, -1.429, 5.5], [-10.89, -7.591, 5.5], [-2.176, -1.429, 5.5], [-6.533, -7.591, 5.5], [-10.89, -1.429, 5.5], [-8.714, -1.54, 7.596], [-8.714, 4.621, 7.596], [-4.357, -1.54, 7.596], [-8.714, -7.702, 7.596], [-4.357, -7.702, 7.596], [-6.535, -3.081, 7.596], [-6.535, 3.081, 7.596], [-2.178, -3.081, 7.596], [-6.535, -9.242, 7.596], [-10.892, -3.081, 7.596], [-8.714, -4.621, 7.596], [-8.714, 1.54, 7.596], [-4.357, -4.621, 7.596], [-4.357, 1.54, 7.596], [-4.357, -10.783, 7.596], [-6.508, -4.607, 9.91], [-6.511, 1.546, 9.877], [-2.216, -4.682, 9.881], [-2.288, 1.511, 9.773], [-10.772, -4.688, 9.781], [-8.704, -6.147, 9.813], [-8.71, -0.015, 9.745], [-4.382, -6.172, 9.744], [-4.306, -0.004, 9.809], [0.022, -0.001, 9.768], [-6.423, -1.437, 9.726], [-6.499, 4.617, 9.854], [-2.123, -1.6, 9.874], [-6.547, -7.683, 9.954], [-11.048, -1.518, 9.814], [-8.744, -1.901, 11.361], [-8.604, 4.822, 12.462], [-3.367, -1.224, 12.553], [-9.383, -7.119, 12.504], [-4.408, -8.085, 12.698], [-6.5, -2.841, 11.865], [-6.564, 3.102, 11.979], [-1.873, -3.204, 11.968], [-6.59, -9.381, 11.928], [-10.862, -3.158, 11.888], [-8.396, -4.377, 12.61], [-8.407, 1.152, 12.437], [-4.317, -4.043, 12.573], [-4.593, 1.405, 12.424], [-4.411, -10.37, 11.31], [-16.371, -2.671, 15.186], [-14.918, -0.08, 15.1], [-13.248, 2.332, 14.753], [-16.316, -7.359, 14.664], [-14.607, -4.955, 15.12], [-13.099, -2.261, 14.798], [-11.509, 0.202, 15.086], [-10.067, 2.799, 15.217], [-12.896, -7.148, 14.662], [-11.356, -4.66, 15.137], [-9.712, -1.922, 15.117], [-8.288, 0.69, 14.612], [-11.038, -9.246, 15.217], [-9.448, -6.794, 14.637], [-16.839, 1.927, 14.746], [-15.115, 4.631, 15.108], [-17.851, -5.124, 14.634], [-18.066, -2.884, 17.26], [-16.565, -0.316, 17.221], [-15.012, 2.214, 17.184], [-13.484, 4.758, 17.179], [-16.315, -5.096, 17.207], [-14.738, -2.502, 17.265], [-13.21, 0.046, 17.223], [-11.72, 2.589, 17.247], [-14.512, -7.22, 17.209], [-12.968, -4.727, 17.237], [-11.424, -2.173, 17.229], [-9.864, 0.394, 17.237], [-12.712, -9.395, 17.276], [-11.173, -6.882, 17.198], [-9.636, -4.36, 17.199], [-8.088, -1.796, 17.209], [-6.553, 0.735, 17.173], [-16.422, -2.698, 19.571], [-14.885, -0.16, 19.571], [-13.347, 2.377, 19.571], [-16.166, -7.409, 19.571], [-14.628, -4.872, 19.571], [-13.091, -2.335, 19.571], [-11.553, 0.202, 19.571], [-10.015, 2.739, 19.571], [-12.834, -7.047, 19.571], [-11.297, -4.51, 19.571], [-9.759, -1.973, 19.571], [-8.221, 0.564, 19.571], [-11.04, -9.222, 19.571], [-9.503, -6.684, 19.571], [-16.679, 2.014, 19.571], [-15.141, 4.551, 19.571], [-17.96, -5.235, 19.571], [-18.088, -2.879, 21.902], [-16.551, -0.342, 21.902], [-15.013, 2.195, 21.902], [-13.475, 4.732, 21.902], [-16.294, -5.053, 21.902], [-14.757, -2.516, 21.902], [-13.219, 0.021, 21.902], [-11.681, 2.558, 21.902], [-14.5, -7.228, 21.902], [-12.963, -4.691, 21.902], [-11.425, -2.154, 21.902], [-9.887, 0.383, 21.902], [-12.706, -9.403, 21.902], [-11.169, -6.866, 21.902], [-9.631, -4.329, 21.902], [-8.093, -1.792, 21.902], [-6.556, 0.746, 21.902]]}, "structure_relaxed_by_DFT": {"cell_angstrom": [[-8.714, 6.162, 0.0], [-4.357, -12.323, 0.0], [0.0, 0.0, 27.402]], "elements": ["F", "F", "F", "F", "F", "Ba", "Ba", "Ba", "Ba", "Ba", "F", "F", "F", "F", "F", "F", "F", "F", "F", "F", "Ba", "Ba", "Ba", "Ba", "Ba", "F", "F", "F", "F", "F", "F", "F", "F", "F", "F", "Ba", "Ba", "Ba", "Ba", "Ba", "F", "F", "F", "F", "F", "F", "F", "F", "F", "F", "Ba", "Ba", "Ba", "Ba", "Ba", "F", "F", "F", "F", "F", "Nb", "Nb", "Nb", "Nb", "Nb", "Nb", "Nb", "Nb", "Nb", "Nb", "Nb", "Nb", "Nb", "Nb", "Nb", "Nb", "Nb", "Nb", "Nb", "Nb", "Nb", "Nb", "Nb", "Nb", "Nb", "Nb", "Nb", "Nb", "Nb", "Nb", "Nb", "Nb", "Nb", "Nb", "Nb", "Nb", "Nb", "Nb", "Nb", "Nb", "Nb", "Nb", "Nb", "Nb", "Nb", "Nb", "Nb", "Nb", "Nb", "Nb", "Nb", "Nb", "Nb", "Nb", "Nb", "Nb", "Nb", "Nb", "Nb", "Nb", "Nb", "Nb", "Nb", "Nb", "Nb", "Nb", "Nb", "Nb"], "positions_angstrom": [[-6.535, -4.736, 5.513], [-6.535, 1.425, 5.513], [-2.178, -4.736, 5.513], [-2.178, 1.425, 5.513], [-10.891, -4.736, 5.513], [-8.714, -6.161, 5.547], [-8.714, 0.0, 5.547], [-4.357, -6.161, 5.547], [-4.357, 0.0, 5.547], [-0.001, 0.0, 5.547], [-6.533, -1.429, 5.5], [-10.89, -7.591, 5.5], [-2.176, -1.429, 5.5], [-6.533, -7.591, 5.5], [-10.89, -1.429, 5.5], [-8.714, -1.54, 7.596], [-8.714, 4.621, 7.596], [-4.357, -1.54, 7.596], [-8.714, -7.702, 7.596], [-4.357, -7.702, 7.596], [-6.535, -3.081, 7.596], [-6.535, 3.081, 7.596], [-2.178, -3.081, 7.596], [-6.535, -9.242, 7.596], [-10.892, -3.081, 7.596], [-8.714, -4.621, 7.596], [-8.714, 1.54, 7.596], [-4.357, -4.621, 7.596], [-4.357, 1.54, 7.596], [-4.357, -10.783, 7.596], [-6.421, -4.648, 9.818], [-6.528, 1.546, 9.816], [-2.191, -4.69, 9.812], [-2.294, 1.443, 9.717], [-10.815, -4.784, 9.691], [-8.679, -6.051, 9.858], [-8.697, -0.09, 9.739], [-4.379, -6.22, 9.847], [-4.303, -0.008, 9.843], [0.02, 0.051, 9.771], [-6.387, -1.368, 9.651], [-6.503, 4.629, 9.793], [-2.115, -1.587, 9.813], [-6.616, -7.655, 9.872], [-10.989, -1.398, 9.758], [-8.668, -2.661, 10.369], [-8.627, 4.811, 12.22], [-3.657, -1.349, 12.303], [-9.354, -7.129, 12.329], [-4.432, -7.931, 12.497], [-6.472, -2.882, 11.694], [-6.588, 3.114, 11.873], [-1.882, -3.194, 11.863], [-6.541, -9.365, 11.786], [-10.838, -3.128, 11.683], [-8.382, -4.463, 12.409], [-8.453, 1.161, 12.235], [-4.321, -4.192, 12.327], [-4.594, 1.433, 12.23], [-4.372, -9.777, 10.55], [-16.406, -2.656, 14.964], [-14.955, -0.074, 14.89], [-13.34, 2.304, 14.588], [-16.418, -7.355, 14.455], [-14.662, -4.901, 14.875], [-13.122, -2.243, 14.614], [-11.555, 0.192, 14.842], [-10.148, 2.824, 14.996], [-12.94, -7.024, 14.498], [-11.385, -4.562, 14.896], [-9.792, -1.925, 14.864], [-8.321, 0.611, 14.441], [-11.08, -9.222, 14.981], [-9.521, -6.734, 14.443], [-16.855, 1.914, 14.547], [-15.216, 4.532, 14.875], [-17.924, -5.175, 14.45], [-18.113, -2.882, 17.004], [-16.619, -0.303, 16.97], [-15.072, 2.219, 16.946], [-13.54, 4.756, 16.939], [-16.381, -5.084, 16.949], [-14.787, -2.505, 17.002], [-13.263, 0.053, 16.983], [-11.782, 2.6, 16.992], [-14.561, -7.209, 16.933], [-13.019, -4.705, 16.986], [-11.472, -2.15, 16.977], [-9.906, 0.402, 16.958], [-12.764, -9.397, 17.015], [-11.251, -6.866, 16.931], [-9.692, -4.351, 16.967], [-8.153, -1.792, 16.959], [-6.604, 0.728, 16.89], [-16.473, -2.692, 19.265], [-14.935, -0.155, 19.265], [-13.398, 2.382, 19.265], [-16.217, -7.404, 19.265], [-14.679, -4.867, 19.265], [-13.141, -2.33, 19.265], [-11.604, 0.207, 19.265], [-10.066, 2.744, 19.265], [-12.885, -7.041, 19.265], [-11.347, -4.504, 19.265], [-9.81, -1.967, 19.265], [-8.272, 0.57, 19.265], [-11.091, -9.216, 19.265], [-9.553, -6.679, 19.265], [-16.729, 2.02, 19.265], [-15.192, 4.557, 19.265], [-18.011, -5.229, 19.265], [-18.139, -2.873, 21.596], [-16.601, -0.336, 21.596], [-15.064, 2.201, 21.596], [-13.526, 4.738, 21.596], [-16.345, -5.048, 21.596], [-14.807, -2.511, 21.596], [-13.27, 0.026, 21.596], [-11.732, 2.563, 21.596], [-14.551, -7.223, 21.596], [-13.013, -4.686, 21.596], [-11.476, -2.148, 21.596], [-9.938, 0.389, 21.596], [-12.757, -9.397, 21.596], [-11.219, -6.86, 21.596], [-9.682, -4.323, 21.596], [-8.144, -1.786, 21.596], [-6.606, 0.751, 21.596]]}, "notes_on_the_results": {"warnings": ["The ceramic's top, from which the height is taken, is at its highest F, and 0.59 Å above the bare face's. Of the atoms in its outer 1 Å, 8 of 10 F have risen by 0.31 to 0.59 Å, 2 of 10 F have sunk by 1.35 to 1.54 Å and 2 of 5 Ba have sunk by 0.15 to 0.16 Å. The rest have kept their heights within 0.1 Å."]}, "run_times": ["search of a film's placings with PET-MAD (128 atoms): 137 s on 16 vCPUs (AMD EPYC).", "r²SCAN+rVV10 relaxation of a slab, 5 runs (60 to 128 atoms): 54 to 1,967 s each on 16 vCPUs (AMD EPYC, Intel Xeon).", "r²SCAN+rVV10 levels of a slab (128 atoms): 101 s on 16 vCPUs (AMD EPYC)."]}